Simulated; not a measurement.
{"formula": "Mn6Ga3C2N", "space_group": "C2/m", "property": "relaxed structure and formation energy", "method": {"name": "r²SCAN", "program": "dft", "known_error": "On magnetic metals in our tests, it missed measured formation enthalpies by 0.08 eV per atom and volumes by 2% on average. Its competing phases and elements may have used any of our builds. Put on one zero, their energies agreed within 0.13 meV per atom in nine of ten, but about one magnetic run in fifty ended in another state."}, "notes": ["A learned potential took the relaxation's first steps, and DFT finished it. No distortion of lower symmetry was looked for, except any that an order of spins or orbitals brings, so the crystal may be unstable against one.", "The hull is built from a list of measured and predicted phases of these elements, in the same method. Most of those were relaxed by a learned potential and then loosely by DFT, which in a few left the potential's cell as it was.", "In our tests the cohesive energies of 22 transition metals missed by 0.4 eV per atom on average, and a compound carries its elements' errors in proportion.", "The states at the Fermi level are averaged over about 0.1 eV.", "A label such as Mn1 counts that element's sites, in the structure's order.", "Our list of phases has no other structure of this formula, so none was compared.", "r²SCAN can give a metal moments that are too large, or that the real one lacks, and can choose the wrong order."], "values": {"formation_energy_eV_per_atom": -0.209, "energy_above_hull_meV_per_atom": 66, "cohesive_energy_eV_per_atom": 4.2, "band_gap_eV": 0.0, "states_at_fermi_level_per_eV_per_atom": 0.36, "unenhanced_sommerfeld_coefficient_mJ_per_K2_per_mol_of_atoms": 0.85, "density_g_per_cm3": 6.84, "volume_Å3_per_atom": 11.67, "magnetic_order": "antiferromagnetic", "kind_of_order_is_decided_in_this_method": true, "net_moment_μB_per_formula_unit": 0.0, "dimensions_of_bonding": 3, "is_polar": false, "nearest_neighbours_Å": {"Mn–C": 1.99, "Mn–N": 2.0, "Mn–Ga": 2.66}, "neighbours": {"Mn1": "2 C at 1.99 Å, 1 N at 2.01 Å, 3 Ga (2 at 2.68 and 1 at 2.76 Å) and 9 Mn at 2.75 to 2.92 Å", "Mn2": "2 C at 1.99 and 2.04 Å, 1 N at 2.00 Å, 3 Ga (2 at 2.66 and 1 at 2.73 Å) and 9 Mn at 2.77 to 2.92 Å", "Ga1": "6 Mn (4 at 2.66 and 2 at 2.76 Å) and 6 Ga (2 at 2.88 and 4 at 2.90 Å) [cuboctahedron]", "Ga2": "6 Mn (2 at 2.66, 2 at 2.68 and 2 at 2.73 Å) and 6 Ga (2 at 2.88 and 4 at 2.90 Å) [cuboctahedron]", "C": "6 Mn (4 at 1.99 and 2 at 2.04 Å) [CMn₆ octahedron]", "N": "6 Mn (4 at 2.00 and 2 at 2.01 Å) [NMn₆ octahedron]"}, "lowest_mixture_of_other_formulas": [{"formula": "Mn6Ga2CN", "space_group": "Fm-3m", "share_of_atoms": 0.667, "formation_energy_eV_per_atom": -0.31, "structure_is_from": "Alexandria"}, {"formula": "MnGa", "space_group": "P4/mmm", "share_of_atoms": 0.2, "formation_energy_eV_per_atom": -0.236, "structure_is_from": "the Materials Project"}, {"formula": "C", "share_of_atoms": 0.1}, {"formula": "GaN", "space_group": "P6_3mc", "share_of_atoms": 0.033, "formation_energy_eV_per_atom": -0.653, "structure_is_from": "the Materials Project"}], "energy_above_that_mixture_meV_per_atom": 66}, "structure": {"cell": {"a": 5.041, "b": 8.629, "c": 6.696, "beta": 105.96}, "sites": [["Mn", "4i", 0.2272, 0, 0.6694], ["Mn", "8j", 0.2253, 0.3335, 0.6738], ["Ga", "2a", 0, 0, 0], ["Ga", "4g", 0, 0.3334, 0], ["C", "4h", 0, 0.1673, 0.5], ["N", "2d", 0, 0.5, 0.5]], "relaxed_in": "r²SCAN", "before_relaxation": {"source": "a calculated one from the Alexandria database", "space_group": "C2/m", "cell": {"a": 4.986, "b": 8.634, "c": 6.47, "beta": 105.04}, "sites": [["Mn", "4i", 0.2248, 0, 0.6679], ["Mn", "8j", 0.2221, 0.3342, 0.6674], ["Ga", "2a", 0, 0, 0], ["Ga", "4g", 0, 0.3318, 0], ["C", "4h", 0, 0.1667, 0.5], ["N", "2d", 0, 0.5, 0.5]]}}, "notes_on_the_results": {"notes": ["Through its 2 C and 1 N, each Mn shares edges with 3 Mn, and corners with 9 Mn (Mn–C/N–Mn 92 to 180°). That count leaves out Ga.", "The formation energy is relative to antiferromagnetic δ-Mn (lower in r²SCAN than its usual form), α-Ga, graphite and N₂ molecules."]}, "run_times": {"relaxation_and_ground_state": ["The learned potential PET-OMat, first guess at the structure, which DFT may not use (12 atoms): 6 s on 4 vCPUs (AMD EPYC).", "r²SCAN single point, 2 runs (12 atoms): 21 s (360 k-points, light settings) and 22 s (80 k-points, spin-polarised) on 4 vCPUs (Intel Xeon).", "r²SCAN single point, 34 runs (spin-polarised): from 8 s (12 atoms, 288 k-points, light settings) to 74 s (24 atoms, 320 k-points) on 16 vCPUs (Intel Xeon), summing to 16 min.", "r²SCAN relaxation, 9 runs (spin-polarised): from 39 s (24 atoms, 144 k-points, 6 steps) to 81 s (12 atoms, 700 k-points, 5 steps) on 16 vCPUs (Intel Xeon), summing to 7.8 min.", "r²SCAN single point with band energies (24 atoms, 320 k-points, bands at 267 k-points, spin-polarised): 3.1 min on 16 vCPUs (Intel Xeon).", "Together these used 7.1 vCPU-hours."]}}